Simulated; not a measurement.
{"formula": "RbLi7Si2O8", "space_group": "C2/m", "property": "electric field gradients and quadrupole couplings", "method": {"name": "r²SCAN", "program": "dft", "known_error": "In our tests on 74 crystals, 83 quadrupole couplings of various elements lay typically 10% from the measured ones, and within 25% four times in five, though small ones can be far off."}, "notes": ["The gradients are for atoms at rest. Vzz is the tensor's principal value of largest size. A coupling is the size of eQVzz/h, for the isotope's tabulated quadrupole moment Q (Stone, IAEA, INDC(NDS)-0833, 2021). A site's number counts its element's sites in the structure's order.", "The remaining notes are on the crystal's structure and ground state.", "The gap in r²SCAN is typically 20 to 30% too narrow, by our tests."], "caution": "Some of these results are doubtful; see the notes after them.", "structure": {"cell": {"a": 15.568, "b": 6.341, "c": 7.73, "beta": 90.54}, "sites": [["Rb", "4i", 0.2446, 0, 0.4689], ["Li", "2a", 0, 0, 0], ["Li", "2b", 0, 0.5, 0], ["Li", "4i", 0.0672, 0, 0.2897], ["Li", "4i", 0.3569, 0, 0.1343], ["Li", "8j", 0.0687, 0.2542, 0.633], ["Li", "8j", 0.1843, 0.2572, 0.1322], ["Si", "4i", 0.1468, 0, 0.861], ["Si", "4i", 0.4296, 0, 0.7066], ["O", "4i", 0.0522, 0, 0.7641], ["O", "4i", 0.1279, 0, 0.0697], ["O", "4i", 0.384, 0, 0.8975], ["O", "4i", 0.467, 0, 0.2506], ["O", "8j", 0.0984, 0.2831, 0.3944], ["O", "8j", 0.1965, 0.2172, 0.8063]], "relaxed_in": "r²SCAN", "starting_structure": "a calculated one from the Materials Project"}, "values": {"sites": {"Rb": {"Vzz_1e21_V_per_m2": 2.16, "asymmetry": 0.54, "isotope": "87Rb", "quadrupole_coupling_size_MHz": 6.98, "highest_NQR_line_MHz": 3.66}, "Li1": {"Vzz_1e21_V_per_m2": 0.37, "asymmetry": 0.19, "Vzz_axis": "along b", "isotope": "7Li", "quadrupole_coupling_size_MHz": 0.36, "highest_NQR_line_MHz": 0.181}, "Li2": {"Vzz_1e21_V_per_m2": 0.4, "asymmetry": 0.17, "Vzz_axis": "along b", "isotope": "7Li", "quadrupole_coupling_size_MHz": 0.387, "highest_NQR_line_MHz": 0.194}, "Li3": {"Vzz_1e21_V_per_m2": -0.127, "asymmetry": 0.58, "Vzz_axis": "along b", "isotope": "7Li", "quadrupole_coupling_size_MHz": 0.123, "highest_NQR_line_MHz": 0.065}, "Li4": {"Vzz_1e21_V_per_m2": -0.1, "asymmetry": 0.42, "Vzz_axis": "along b", "isotope": "7Li", "quadrupole_coupling_size_MHz": 0.097, "highest_NQR_line_MHz": 0.05}, "Li5": {"Vzz_1e21_V_per_m2": 0.32, "asymmetry": 0.42, "Vzz_axis": "at 85° to its shortest bond (to O)", "isotope": "7Li", "quadrupole_coupling_size_MHz": 0.313, "highest_NQR_line_MHz": 0.161}, "Li6": {"Vzz_1e21_V_per_m2": 0.33, "asymmetry": 0.35, "Vzz_axis": "at 86° to its shortest bond (to O)", "isotope": "7Li", "quadrupole_coupling_size_MHz": 0.32, "highest_NQR_line_MHz": 0.163}, "Si1": {"Vzz_1e21_V_per_m2": -1.05, "asymmetry": 0.74}, "Si2": {"Vzz_1e21_V_per_m2": 1.03, "asymmetry": 0.84}, "O1": {"Vzz_1e21_V_per_m2": 4.03, "asymmetry": 0.59, "isotope": "17O", "quadrupole_coupling_size_MHz": 2.49, "highest_NQR_line_MHz": 0.705}, "O2": {"Vzz_1e21_V_per_m2": 4.26, "asymmetry": 0.56, "isotope": "17O", "quadrupole_coupling_size_MHz": 2.64, "highest_NQR_line_MHz": 0.75}, "O3": {"Vzz_1e21_V_per_m2": 4.29, "asymmetry": 0.3, "isotope": "17O", "quadrupole_coupling_size_MHz": 2.66, "highest_NQR_line_MHz": 0.784}, "O4": {"Vzz_1e21_V_per_m2": 4.52, "asymmetry": 0.26, "isotope": "17O", "quadrupole_coupling_size_MHz": 2.8, "highest_NQR_line_MHz": 0.828}, "O5": {"Vzz_1e21_V_per_m2": 4.42, "asymmetry": 0.31, "isotope": "17O", "quadrupole_coupling_size_MHz": 2.73, "highest_NQR_line_MHz": 0.805}, "O6": {"Vzz_1e21_V_per_m2": 4.29, "asymmetry": 0.31, "isotope": "17O", "quadrupole_coupling_size_MHz": 2.65, "highest_NQR_line_MHz": 0.782}}}, "ground_state": {"method": "r²SCAN", "program": "dft", "energy_above_hull_meV_per_atom": 0, "magnetic_order": "none"}, "notes_on_the_results": {"notes": ["Where the asymmetry is near 1, Vzz's sign and axis say little."]}, "run_times": {"this_property": ["r²SCAN single point with electric field gradients (36 atoms, 96 k-points): 10 s on 16 vCPUs (AMD EPYC)."]}}